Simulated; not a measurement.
{"formula": "Rb2Sc2SnS6", "space_group": "C2/m", "property": "effective masses", "method": {"name": "r²SCAN+rVV10 without spin–orbit coupling or phonons, as the bare bands' conductivity masses, averaged over each edge's carriers at 300 K", "program": "The DFT code and BoltzTraP2 26.3.1", "known_error": "In our tests against HSE06 with spin–orbit coupling, r²SCAN's mean masses were 8% off for the electrons of 12 semiconductors and 13% off for the holes of nine, which were mostly too light."}, "notes": ["A carrier's mass is the harmonic mean over directions.", "The distance to the next band is the least at one k-point, among the states within 0.1 eV of the edge.", "Spin–orbit coupling on its heavy atoms can change the masses markedly.", "Coordinates of k are in the reciprocal axes of the conventional cell.", "The remaining notes are on the crystal's structure and ground state.", "The gap in r²SCAN+rVV10 is typically 20 to 30% too narrow, by our tests."], "structure": {"cell": {"a": 6.499, "b": 11.272, "c": 8.089, "beta": 105.87}, "sites": [["Rb", "4g", 0, 0.1683, 0], ["Sc", "4h", 0, 0.3327, 0.5], ["Sn", "2c", 0, 0, 0.5], ["S", "4i", 0.2678, 0, 0.3182], ["S", "8j", 0.2282, 0.1646, 0.6829]], "relaxed_in": "r²SCAN+rVV10", "starting_structure": "a calculated one from the Alexandria database"}, "values": {"electron_mass_mₑ": 0.72, "electron_masses_by_direction_mₑ": {"along a": 0.48, "along b": 0.5, "normal to the ab plane": 11}, "electron_density_of_states_mass_mₑ": 1.8, "effective_density_of_conduction_states_at_300_K_per_cm3": 6.1e+19, "conduction_bottom_at": "near k = (0.33, 1, −0.2)", "distance_to_the_next_conduction_band_eV": 1.23, "hole_mass_mₑ": 1.2, "hole_masses_by_direction_mₑ": {"along b": 0.68, "along a": 0.96, "normal to the ab plane": 45}, "hole_density_of_states_mass_mₑ": 2.8, "effective_density_of_valence_states_at_300_K_per_cm3": 1.2e+20, "valence_top_at": "Γ", "distance_to_the_next_valence_band_eV": 0.0}, "ground_state": {"method": "r²SCAN+rVV10", "program": "dft", "energy_above_hull_meV_per_atom": 13, "magnetic_order": "none"}, "run_times": {"this_property": ["r²SCAN+rVV10 single point with band energies, 6 runs (11 atoms, 40 k-points): from 4 s (bands at 55 k-points) to 10 s (bands at 320 k-points) on 16 vCPUs (AMD EPYC), summing to 47 s.", "r²SCAN+rVV10 single point with band energies (11 atoms, 40 k-points, bands at 2 k-points): 4 s on 4 vCPUs (AMD EPYC).", "BoltzTraP2, band interpolation and Boltzmann transport (11 atoms, 4 bands, 754 irreducible k-points): 23 s on 4 vCPUs (Intel Xeon).", "Together these used 14 vCPU-minutes."]}}